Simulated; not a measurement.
{"formula": "GeNb3O6", "space_group": "P6_3/mcm", "property": "vacancy", "of": {"defect": "Ge vacancy", "charge": 0}, "method": {"name": "r²SCAN supercell, relaxed in a fixed cell", "program": "dft", "known_error": "In 25 pure metals the vacancy's energy was 0.3 eV from the measured one on average and up to 1.1 eV off; no alloy or metallic compound was checked, and of magnetic compounds only two oxides, whose O vacancies were 0.3 and 0.9 eV too high."}, "notes": ["It is in a supercell of 80 atoms that repeats every 10.2 Å."], "caution": "Some of these results are doubtful; see the notes after them.", "values": {"formation_energy_with_its_atom_put_in_its_element_eV": 0.29, "the_same_with_no_atom_moved_eV": 1.01, "element_as": "Ge (space group Fd-3m)", "change_of_net_moment_muB": 0.0}, "structure": {"cell": {"a": 5.083, "c": 11.855}, "sites": [["Ge", "2b", 0, 0, 0], ["Nb", "2a", 0, 0, 0.25], ["Nb", "4c", "1/3", "2/3", 0.25], ["O", "12k", 0.3281, 0, 0.1448]], "relaxed_in": "r²SCAN", "starting_structure": "a guess, made by putting other elements into a known structure and scaling its cell"}, "ground_state": {"method": "r²SCAN", "program": "dft", "energy_above_hull_meV_per_atom": 294, "magnetic_order": "none"}, "notes_on_the_results": {"notes": ["Another defect let the crystal relax to a form that is 14 meV per atom lower, so the crystal is unstable at 0 K, and these numbers are for the undistorted form.", "Relaxing moves the nearest atoms: 6 O by 0.08 Å outwards.", "A learned potential (PET-OMat) finds the crystal itself ready to distort, which may be its own error, so DFT started from the undistorted crystal. Other minima weren't looked for, and one may be lower.", "The crystal lies above a mixture that has elemental Ge, so Ge's chemical potential in it may be above the element's, which would raise the energy by as much."]}, "run_times": {"this_property": ["The learned potential PET-OMat, relaxations of a supercell with a vacancy (79 atoms, 1 defect position): 1.7 min on 16 vCPUs (AMD EPYC).", "r²SCAN relaxation in a fixed cell, 2 runs (3×3×3 k-mesh, 6 steps): 32 s (79 atoms) and 38 s (80 atoms) on 16 vCPUs (AMD EPYC).", "r²SCAN single point, 5 runs: from 10 s (20 atoms, 720 k-points) to 60 s (79 atoms, 3×3×3 k-mesh, spin-polarised) on 16 vCPUs (AMD EPYC), summing to 3.2 min.", "r²SCAN single point (20 atoms, 108 k-points): 7 s on 4 vCPUs (AMD EPYC).", "Together these used 99 vCPU-minutes.", "Its runs, timed or not, include those on the perfect crystal, but not any shared ones behind its element's energy."]}}